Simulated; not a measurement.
{"formula": "SrHgAl", "space_group": "Imm2", "property": "orbital make-up of the electronic states", "method": {"name": "r²SCAN, with Löwdin's projections of the states", "program": "our DFT code", "known_error": "In our tests on 61 crystals, our DFT code and VASP agreed within 0.05 eV on a centre and 1 point on a share nine times in ten, but another choice of orbitals often changes a share by 10 to 60% of itself, and typically moves a centre by 0.1 eV, or by 0.3 for an early metal's d and 0.7 for a metal's p."}, "notes": ["Our DFT code projects the states on free atoms' orbitals, made orthogonal by Löwdin's method, and our own script averages over energy, so counts and shares are approximate.", "A shell's centre is the mean energy of the middle 80% of its filled states, over all its element's atoms, and its marks are the means around their 10% and 90% points. Its count includes its share of the bonds, so a formally empty shell has one too.", "Energies are from the Fermi level, and states are counted down to −17 eV. A shell may have gaps between its marks, so its centre is a mean and needn't be a level. Weight in a distant band can pull a mark far out, and the centre too.", "Densities of states are of both spins, and are converged to about 5%, except beside narrow peaks and in dips. Those at the Fermi level are averaged over about 0.1 eV, so beside a steep edge they take in its tail.", "The rest of the states lies in shells that aren't named, such as most elements' outer s, or in no orbital, as between the atoms. Most metals' empty p shells aren't projected on, so their neighbours' counts and shares take in part of that weight.", "The empty d shell of Sr is projected on for the shares, and not for the counts.", "The d shell of Sr is wide enough to take in part of the neighbours' states, so its weight at the Fermi level can be too high.", "These states are calculated without spin–orbit coupling, which would split Hg 5d."], "structure": {"cell": {"a": 4.815, "b": 7.862, "c": 8.313}, "sites": [["Sr", "2a", 0, 0, 0], ["Sr", "2b", 0, 0.5, 0.0753], ["Hg", "4d", 0, 0.2212, 0.3756], ["Al", "4d", 0, 0.3179, 0.7079]], "relaxed_in": "r²SCAN", "starting_structure": "a calculated one from the Alexandria database"}, "values": {"filled_shells": {"Hg 5d": {"electrons_per_atom": 9.9, "centre_eV": -7.81, "lower_mark_eV": -8.1, "upper_mark_eV": -7.5}, "Al 3p": {"electrons_per_atom": 3.1, "centre_eV": -2.05, "lower_mark_eV": -6.1, "upper_mark_eV": -0.6}}, "states_at_the_fermi_level_per_eV_per_atom": 0.41, "mean_states_per_eV_per_atom_in_ranges_from_the_fermi_level": {"−1.5 to 0 eV": 0.52, "−0.3 to 0 eV": 0.36, "0 to 0.3 eV": 0.42, "0 to 1.5 eV": 0.44}, "shares_at_the_fermi_level_percent": {"Sr 4d": 46, "Al 3p": 26, "Hg 5d": 1, "the rest": 27}, "states_at_the_fermi_level_per_eV_per_atom_of_its_element": {"Sr 4d": 0.55, "Hg 5d": 0.015, "Al 3p": 0.32}}, "ground_state": {"method": "r²SCAN", "program": "our DFT code", "energy_above_hull_meV_per_atom": 0, "magnetic_order": "none"}, "notes_on_the_results": {"notes": ["Within 1.5 eV of the Fermi level the density of states, per eV and atom and averaged over about 0.1 eV, is highest (0.87) at −0.95 eV. It stays above half of that from −1.53 to −0.63 eV, which reaches beyond those 1.5 eV. Within 1.5 eV of the Fermi level it is lowest (0.21) at +0.70 eV."]}, "run_times": {"this_property": ["Our DFT code, r²SCAN single point with density of states, 2 runs (6 atoms, 9×9×9 k-mesh, 16×16×16 k-mesh for the density of states): 24 to 72 s each on 16 vCPUs.", "Of these, the runs added for the analysis of the shells (methods run: r²SCAN) used 6.4 vCPU-minutes.", "Of these, the runs added for the analysis of the Fermi level (methods run: r²SCAN) used 19 vCPU-minutes.", "A calculation may also rest on runs that weren't added for it."]}}